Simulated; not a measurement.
{"formula": "RbLa2CuSe4", "space_group": "Cmcm", "property": "orbital make-up of the electronic states", "method": {"name": "r²SCAN+rVV10, with Löwdin's projections of the states", "program": "our DFT code", "known_error": "In our tests on 61 crystals, our DFT code and VASP agreed within 0.05 eV on a centre and 1 point on a share nine times in ten, but another choice of orbitals often changes a share by 10 to 60% of itself, and typically moves a centre by 0.1 eV, or by 0.3 for an early metal's d and 0.7 for a metal's p."}, "notes": ["Our DFT code projects the states on free atoms' orbitals, made orthogonal by Löwdin's method, and our own script averages over energy, so counts and shares are approximate.", "A shell's centre is the mean energy of the middle 80% of its filled states, over all its element's atoms, and its marks are the means around their 10% and 90% points. Its count includes its share of the bonds, so a formally empty shell has one too.", "Energies are from the valence-band top, and states are counted down to −12 eV, or −17 for Rb 4p, La 5d and Se 4p. A shell may have gaps between its marks, so its centre is a mean and needn't be a level. Weight in a distant band can pull a mark far out, and the centre too.", "The shares of the highest filled and the lowest empty state are means over any states that are degenerate with them. Those within 0.3 eV can differ, since a flatter band nearby can outweigh that state.", "The rest of the states lies in shells that aren't named, such as most elements' outer s, or in no orbital, as between the atoms. Most metals' empty p shells aren't projected on, so their neighbours' counts and shares take in part of that weight.", "The d shell of La is wide enough to take in part of the neighbours' states, so its weight in the filled states can be too high.", "The f shell of La is empty in the free atom, so its count is mixed in from other states, and its weight in the filled states depends much on the projection.", "r²SCAN puts the empty f levels of La too low, so their share of the lowest empty states can be too high.", "These states are calculated without spin–orbit coupling, which would split Rb 4p and Se 4p.", "The remaining notes are on the crystal's structure and ground state.", "r²SCAN+rVV10 puts Cu's and Ag's filled d levels too high, so such a compound's gap is typically 0.6 to 1.1 eV too narrow, and can close."], "values": {"filled_shells": {"Rb 4p": {"electrons_per_atom": 6.0, "centre_eV": -10.68, "lower_mark_eV": -10.8, "upper_mark_eV": -10.6}, "La 5d": {"electrons_per_atom": 1.8, "centre_eV": null, "lower_mark_eV": null, "upper_mark_eV": -1.1}, "La 4f": {"electrons_per_atom": 0.2, "centre_eV": -1.47, "lower_mark_eV": -3.0, "upper_mark_eV": -0.3}, "Cu 3d": {"electrons_per_atom": 9.8, "centre_eV": -1.52, "lower_mark_eV": -2.9, "upper_mark_eV": -0.5}, "Se 4p": {"electrons_per_atom": 4.8, "centre_eV": -2.31, "lower_mark_eV": -3.6, "upper_mark_eV": -0.8}}, "shares_within_0.3_eV_of_the_valence_band_top_percent": {"Se 4p": 46, "Cu 3d": 44, "La 4f": 4, "La 5d": 3, "the rest": 3}, "shares_within_0.3_eV_of_the_conduction_band_bottom_percent": {"La 5d": 77, "Se 4p": 8, "La 4f": 7, "Cu 3d": 1, "the rest": 7}, "shares_of_the_highest_filled_state_percent": {"Se 4p": 48, "Cu 3d": 44, "La 4f": 5, "La 5d": 2, "the rest": 2}, "shares_of_the_lowest_empty_state_percent": {"La 5d": 79, "Se 4p": 8, "La 4f": 4, "Cu 3d": 2, "the rest": 8}}, "structure": {"cell": {"a": 4.286, "b": 14.755, "c": 14.682}, "sites": [["Rb", "4c", 0, 0.1062, 0.25], ["La", "8f", 0, 0.3651, 0.0615], ["Cu", "4c", 0, 0.8376, 0.25], ["Se", "4a", 0, 0, 0], ["Se", "4c", 0, 0.4277, 0.25], ["Se", "8f", 0, 0.2631, 0.6163]], "relaxed_in": "r²SCAN+rVV10", "starting_structure": "a calculated one, made by putting other elements into a structure from the Materials Project or the Crystallography Open Database and relaxing it with the learned potential PET-OMat"}, "ground_state": {"method": "r²SCAN+rVV10", "program": "our DFT code", "energy_above_hull_meV_per_atom": 0, "magnetic_order": "none"}, "notes_on_the_results": {"notes": ["Part of La 5d lies far down, among the s bands, which pull its lower mark down to −11.2 eV, and can pull its centre too, which comes out at −3.28 eV, so neither is given as a value.", "The highest energy at which Rb 4p holds most of the states is −10.53 eV, and the next band begins 6.00 eV above that."]}, "run_times": {"this_property": ["Our DFT code, r²SCAN+rVV10 single point with density of states (16 atoms, 108 k-points, 784-point k-mesh for the density of states): 1.8 min on 16 vCPUs (Intel Xeon)."]}}